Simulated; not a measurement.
{"material": "amorphous Si₈₀Al₂₀ oxide", "family": "silicate glasses and oxynitrides", "design": {"base": "Si", "second": "Al", "second_percent": 20, "third": null, "third_percent": 0, "fourth": null, "fourth_percent": 0, "nitrogen": 0}, "nominal_atomic_percent": {"Al": 6.9, "O": 65.52, "Si": 27.59}, "method": "One cell of this glass, which learned potentials quenched from the melt and DFT then relaxed. One cell's values scatter about the glass's. Springs kept the hot anions from pairing. So fast a quench leaves more disorder than a real glass has, and the composition may really crystallise or unmix. VASP then calculated the cells in r²SCAN+rVV10 at one k-point, without spin. A cell counts as relaxed if no force is over 0.15 eV/Å. A learned potential proposes how the ions follow a strain or a field, and directions in which it slides are pinned. That can leave one cell's modulus a fifth too high. The moduli are Voigt's averages, an upper bound. Neighbours are counted within 1.32 times the cation's usual distance to its three nearest anions, and their means are over the cations. The mean bond length averages each kind of bond's median. The formation energy is from the elements' crystals and molecules, whose runs had their own cutoff and k-meshes, with no correction. The electrons' responses are plain r²SCAN's. The spectrum is of independent electrons on a finer mesh, with the empty bands raised by HSE06's shift. Tauc's line is fitted where α is 30,000 to 200,000 per cm, and no gap is given where it ends well below the cells' lowest transitions. The index is at 633 nm, from ε∞ in a finite field, with that spectrum's dispersion.", "check_against_measurements": {"summary": "Against measurements on dense films and bulk glasses of oxides and oxynitrides, this method's mean error, and its root-mean-square error in a change, were: density 1% low and 5% (45 cases); Young's modulus 18% low and 21% (29 cases); index 1% high and 3% (34 cases); dielectric constant κ 3% low and 37% (76 cases); Tauc gap 13% low and 23% (31 cases, and 1 with no value). Over amorphous materials of all sorts, they were 1% high and 2% for 50 bond lengths, and 1% high and 13% for 53 coordination numbers. No formation energy or thermal conductivity was compared.", "properties": {"density": {"bar": "met", "least_change_taken_as_resolved": "12%"}, "Young's modulus": {"bar": "missed, with an error in a change of 21% (23% among films), against a bar of 11% and 64% for predicting no change", "least_change_taken_as_resolved": "26%"}, "refractive index": {"bar": "missed, with an error in a change of 4.1% among films, against a bar of 3.5% and 19% for predicting no change", "least_change_taken_as_resolved": "7%"}, "dielectric constant κ": {"bar": "missed, with an error in a change of 37% (45% among films), against a bar of 15% and 90% for predicting no change", "least_change_taken_as_resolved": "57%"}, "Tauc gap": {"bar": "missed, with an error in a change of 23%, against a bar of 9% and 39% for predicting no change", "least_change_taken_as_resolved": "26%"}, "mean bond length": {"bar": "missed, with an error in a change of 2.7% among films, against a bar of 2% and 22% for predicting no change", "least_change_taken_as_resolved": "4%"}, "mean coordination number": {"bar": "missed, with an error in a change of 13% (15% among films), against a bar of 10% and 69% for predicting no change", "least_change_taken_as_resolved": "17%"}}}, "atoms_in_the_cell": {"Al": 8, "O": 66, "Si": 27}, "density_g_per_cm3": 2.315, "youngs_modulus_gpa": 79.189, "mean_coordination": 4.029, "mean_bond_length_angstrom": 1.649, "formation_energy_ev_per_atom": -2.979, "static_dielectric_constant": 4.276, "refractive_index": 1.49, "tauc_gap_ev": 7.011, "bulk_modulus_gpa": 51.954, "shear_modulus_gpa": 31.778, "electronic_dielectric_constant": 2.195, "hse06_gap_between_levels_at_gamma_ev": 6.36, "failures": [], "structure_from_the_learned_potential": {"cubic_cell_side_angstrom": 11.348, "positions_angstrom": {"Al": [[7.098, 10.232, 3.455], [1.221, 10.771, 9.48], [5.797, 10.881, 0.4], [9.255, 5.94, 3.028], [3.805, 2.677, 6.679], [4.352, 7.818, 11.114], [10.204, 8.061, 0.916], [3.028, 0.995, 4.666]], "O": [[7.909, 5.037, 5.412], [3.527, 4.864, 9.341], [5.645, 10.678, 8.509], [9.312, 4.159, 7.411], [1.248, 9.091, 9.057], [3.53, 2.74, 1.506], [9.627, 6.395, 1.349], [11.082, 1.883, 0.392], [4.192, 7.464, 9.437], [6.403, 5.732, 9.753], [1.72, 6.569, 9.526], [10.577, 8.813, 4.976], [8.773, 8.774, 0.312], [6.986, 2.747, 4.654], [10.223, 4.315, 0.015], [0.095, 2.759, 6.933], [2.516, 8.383, 11.338], [3.543, 2.443, 10.317], [9.252, 0.002, 0.874], [1.257, 7.423, 5.635], [3.051, 6.452, 7.246], [9.433, 1.108, 9.851], [10.703, 8.752, 2.375], [1.064, 0.602, 8.226], [5.211, 6.533, 0.556], [10.136, 6.531, 6.393], [5.41, 3.848, 0.115], [7.59, 5.046, 0.58], [7.087, 8.291, 9.252], [4.521, 9.592, 0.408], [1.033, 3.648, 1.695], [2.357, 3.015, 8.068], [8.9, 6.344, 10.094], [2.165, 10.527, 1.657], [5.237, 1.123, 0.485], [2.926, 3.912, 3.667], [11.316, 10.843, 10.674], [1.231, 3.687, 10.39], [2.678, 10.971, 10.447], [10.672, 6.331, 3.947], [5.986, 6.889, 5.565], [2.323, 1.697, 6.098], [4.119, 4.195, 5.994], [6.478, 0.703, 6.347], [3.924, 8.472, 5.854], [6.925, 10.198, 1.67], [1.982, 1.512, 3.189], [7.093, 1.49, 8.753], [3.305, 6.278, 4.599], [8.265, 10.498, 8.228], [8.785, 4.228, 3.097], [8.812, 10.208, 3.67], [0.068, 10.933, 3.439], [5.515, 5.013, 3.885], [7.153, 10.658, 10.681], [7.875, 6.369, 7.683], [7.707, 6.686, 3.453], [6.474, 9.017, 6.834], [6.384, 0.441, 3.677], [4.63, 1.766, 7.851], [4.544, 1.755, 5.031], [6.001, 9.165, 4.259], [9.553, 2.863, 5.187], [9.262, 1.403, 7.327], [11.345, 7.711, 11.07], [2.622, 10.743, 4.232]], "Si": [[6.882, 9.604, 8.28], [1.601, 11.114, 3.047], [11.036, 7.273, 5.199], [8.514, 0.723, 8.599], [6.155, 1.371, 4.91], [5.894, 0.824, 7.887], [3.179, 6.378, 8.832], [9.858, 2.763, 6.768], [8.154, 10.199, 0.523], [2.882, 9.999, 0.313], [8.328, 3.587, 4.462], [5.561, 8.474, 5.618], [10.288, 0.607, 11.129], [1.246, 7.959, 10.171], [7.558, 6.732, 9.222], [8.896, 5.581, 6.761], [3.992, 4.828, 4.532], [4.517, 2.513, 0.254], [2.643, 3.545, 9.605], [6.093, 5.298, 11.301], [9.081, 5.465, 0.105], [0.2, 3.415, 0.281], [2.314, 3.026, 2.469], [2.857, 7.222, 5.839], [6.687, 6.002, 4.455], [10.311, 9.68, 3.612], [1.336, 1.894, 7.398]]}}, "structure_relaxed_by_dft": {"cubic_cell_side_angstrom": 11.334, "positions_angstrom": {"Al": [[7.083, 10.216, 3.45], [1.215, 10.756, 9.462], [5.787, 10.857, 0.413], [9.244, 5.94, 3.018], [3.8, 2.683, 6.672], [4.338, 7.807, 11.116], [10.193, 8.046, 0.911], [3.024, 1.002, 4.661]], "O": [[7.902, 5.038, 5.393], [3.539, 4.858, 9.347], [5.639, 10.669, 8.499], [9.278, 4.151, 7.402], [1.237, 9.079, 9.03], [3.503, 2.729, 1.499], [9.613, 6.388, 1.341], [11.077, 1.875, 0.398], [4.194, 7.463, 9.435], [6.386, 5.712, 9.741], [1.725, 6.556, 9.51], [10.572, 8.806, 4.973], [8.759, 8.755, 0.312], [6.985, 2.746, 4.664], [10.212, 4.306, 0.011], [0.099, 2.78, 6.929], [2.505, 8.374, 11.313], [3.548, 2.424, 10.297], [9.237, 0.0, 0.877], [1.257, 7.402, 5.639], [3.065, 6.431, 7.239], [9.437, 1.102, 9.836], [10.69, 8.748, 2.367], [1.054, 0.618, 8.23], [5.195, 6.518, 0.565], [10.113, 6.527, 6.386], [5.401, 3.833, 0.127], [7.579, 5.034, 0.582], [7.074, 8.278, 9.247], [4.509, 9.575, 0.409], [1.02, 3.662, 1.701], [2.365, 3.019, 8.055], [8.884, 6.326, 10.074], [2.158, 10.516, 1.653], [5.224, 1.11, 0.507], [2.926, 3.908, 3.666], [11.311, 10.816, 10.675], [1.237, 3.672, 10.378], [2.674, 10.96, 10.423], [10.658, 6.325, 3.94], [5.981, 6.878, 5.563], [2.32, 1.695, 6.091], [4.13, 4.196, 5.987], [6.474, 0.695, 6.334], [3.919, 8.466, 5.864], [6.913, 10.174, 1.672], [1.972, 1.513, 3.187], [7.094, 1.495, 8.738], [3.314, 6.283, 4.588], [8.259, 10.484, 8.22], [8.774, 4.232, 3.078], [8.794, 10.19, 3.671], [0.065, 10.924, 3.445], [5.516, 5.01, 3.864], [7.138, 10.645, 10.671], [7.846, 6.363, 7.665], [7.705, 6.696, 3.447], [6.471, 9.008, 6.827], [6.373, 0.442, 3.664], [4.632, 1.775, 7.838], [4.537, 1.76, 5.023], [5.986, 9.149, 4.252], [9.559, 2.881, 5.169], [9.257, 1.402, 7.304], [11.326, 7.694, 11.048], [2.629, 10.733, 4.225]], "Si": [[6.876, 9.591, 8.277], [1.597, 11.104, 3.045], [11.025, 7.262, 5.198], [8.517, 0.725, 8.583], [6.148, 1.372, 4.9], [5.891, 0.828, 7.874], [3.19, 6.369, 8.826], [9.848, 2.768, 6.753], [8.141, 10.181, 0.525], [2.872, 9.989, 0.306], [8.322, 3.586, 4.443], [5.554, 8.462, 5.619], [10.282, 0.6, 11.122], [1.239, 7.946, 10.145], [7.538, 6.718, 9.207], [8.874, 5.577, 6.752], [3.996, 4.828, 4.524], [4.505, 2.5, 0.26], [2.652, 3.538, 9.596], [6.08, 5.281, 11.292], [9.067, 5.452, 0.102], [0.203, 3.409, 0.282], [2.3, 3.031, 2.471], [2.857, 7.212, 5.84], [6.682, 6.003, 4.443], [10.297, 9.67, 3.61], [1.334, 1.903, 7.389]]}}, "run_times": ["melt and quench on the learned potential PET-MAD-S 1.6 (with VASP's single points, to correct its pressure), 5 runs (96 to 104 atoms): 5,149 to 7,166 s each on 4 vCPUs (AMD EPYC).", "r²SCAN+rVV10 relaxation in VASP, 6 runs (96 to 104 atoms): 225 to 411 s each on 16 vCPUs (AMD EPYC, Intel Xeon).", "r²SCAN response to a field in VASP, 4 runs (96 to 104 atoms): 1,083 to 2,216 s each on 16 vCPUs (AMD EPYC).", "r²SCAN response to a field in VASP (again, by damped steps, as the Born charges had missed their sum rule), 2 runs (96 to 104 atoms): 1,310 to 2,648 s each on 16 vCPUs (AMD EPYC).", "r²SCAN+rVV10 force constants in VASP, 4 runs (96 to 104 atoms): 459 to 755 s each on 16 vCPUs (AMD EPYC).", "r²SCAN+rVV10 elastic constants in VASP, 6 runs (96 to 104 atoms): 609 to 1,223 s each on 16 vCPUs (AMD EPYC, Intel Xeon).", "HSE06 levels in VASP, 4 runs (96 to 104 atoms): 126 to 217 s each on 16 vCPUs (AMD EPYC).", "r²SCAN optical spectrum in VASP, 4 runs (96 to 104 atoms): 370 to 792 s each on 16 vCPUs (AMD EPYC, Intel Xeon).", "melt and quench on the learned potential PET-MAD-S 1.6 (104 atoms): 3,720 s on 4 vCPUs (Intel Xeon)."]}